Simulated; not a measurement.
{"formula": "Cs3As", "space_group": "P6_3cm", "property": "relaxed structure and ground state", "method": {"name": "RPBE", "program": "dft", "in_general": "The crystal is relaxed with density functional theory in a plane-wave PAW code, using RPBE, a GGA functional, with spin. DFT starts from a learned potential's guess (PET-MAD or PET-OMat) where that lies near the starting structure, and from the starting structure too where the guess goes far. A few collinear magnetic orders are tried wherever a moment survives, and the relaxation keeps the starting symmetry unless such an order lowers it. All this is at 0 K, for perfectly ordered crystals, without zero-point energy, spin–orbit coupling, a Hubbard U or long-range dispersion forces."}, "values": {"volume_Å3_per_atom": 56.0, "density_g_per_cm3": 3.51, "formation_energy_eV_per_atom": -0.191, "band_gap_eV": 0.0, "magnetic_order": "none"}, "structure": {"cell": {"a": 11.494, "c": 11.746}, "sites": [["Cs", "2a", 0, 0, 0], ["Cs", "4b", "1/3", "2/3", 0.0995], ["Cs", "6c", 0.2844, 0, 0.2321], ["Cs", "6c", 0.3772, 0, 0.8919], ["As", "6c", 0.3268, 0, 0.5641]], "relaxed_in": "RPBE", "starting_structure": "a measured one from the Crystallography Open Database", "before_relaxation": {"space_group": "P6_3cm", "cell": {"a": 10.783, "c": 11.147}, "sites": [["Cs", "2a", 0, 0, 0], ["Cs", "4b", "1/3", "2/3", 0.1258], ["Cs", "6c", 0.2957, 0, 0.2427], ["Cs", "6c", 0.3669, 0, 0.9112], ["As", "6c", 0.3284, 0, 0.5773]]}}, "measured": ["Measured at an unlisted temperature: a = 10.783 Å and c = 11.147 Å (Hirt and Deiseroth, Zeitschrift für Kristallographie - New Crystal Structures 218, 6, 2003; COD 8100296). The relaxed volume is 19.7% larger. In the measured cell, the relaxed fractional coordinates put every atom within 0.17 Å of its measured place."], "notes_on_the_results": {"notes": ["Relaxed Cs₃As: space group P6_3cm, 24 atoms in the primitive cell, 56.00 Å³ per atom, 3.51 g/cm³", "Neighbours: Cs1 has 3 As at 3.83 Å [CsAs₃, with angles of 116°]. Cs2 has 3 As at 3.89 Å [CsAs₃ trigonal plane]. Cs3 has 3 As (1 at 3.93 and 2 at 4.05 Å) [CsAs₃, with angles of 107 and 122°]. Cs4 has 4 As (1 at 3.89, 1 at 3.96 and 2 at 4.55 Å) and 7 Cs at 4.14 to 4.52 Å [CsAs₄ tetrahedron, uneven bonds, angles 91 to 129°]. As has 10 Cs (8 at 3.83 to 4.05 and 2 at 4.55 Å).", "Formation energy: −0.191 eV per atom, from bcc Cs (space group Im-3m) and grey As (space group R-3m).", "Magnetism: no moments survive from a start with parallel spins.", "Band gap (RPBE): none, as the valence and conduction bands overlap, by at least 0.08 eV. The density of states at the Fermi level, averaged over about 0.1 eV, is 0.08 per eV per atom."]}, "run_times": {"this_calculation": ["RPBE single point, 3 runs (24 atoms): from 46 s (3×3×3 k-mesh, spin-polarised, light settings) to 2.6 min (18 k-points, spin-polarised) on 4 vCPUs, summing to 4.5 min.", "RPBE relaxation, 3 runs (24 atoms): from 21 s (4×4×4 k-mesh, 3 steps) to 28 s (3×3×3 k-mesh, 8 steps) on 16 vCPUs (AMD EPYC), summing to 70 s.", "RPBE single point with band energies, 2 runs (24 atoms, 4×4×4 k-mesh): 31 s (bands at 28 k-points) and 48 s (bands at 8 k-points) on 16 vCPUs.", "Together these used 58 vCPU-minutes."]}}